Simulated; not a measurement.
{"formula": "Nb3AlB8", "space_group": "P6/mmm", "property": "plasma frequency and Fermi velocity", "method": {"name": "r²SCAN", "program": "The DFT code and BoltzTraP2 26.3.1", "known_error": "In our tests on 28 metals, its plasma frequencies missed the measured ones by 13% in the median and were mostly too high, most of all in the magnets Fe and FeSn, at 1.7 and 2.6 times the measured."}, "notes": ["BoltzTraP2 interpolated the bands from 1014 irreducible k-points. The sums over the Fermi surface are at 300 K, without spin–orbit coupling. The plasma frequency is Drude's, unscreened. All electrons are taken to have one mean free path λ, which isn't calculated. Correlations that make electrons heavier are left out."], "values": {"plasma_frequency_eV": 5.8, "rms_fermi_velocity_1e5_m_per_s": 6.79, "resistivity_times_mean_free_path_1e-16_ohm_m2": 10.5, "lowest_plasma_frequency_eV": 4.75, "highest_plasma_frequency_eV": 6.26, "resistivity_times_mean_free_path_along_best_axis_1e-16_ohm_m2": 8.87, "resistivity_times_mean_free_path_along_worst_axis_1e-16_ohm_m2": 17.0}, "structure": {"cell": {"a": 3.05, "c": 13.531}, "sites": [["Nb", "1a", 0, 0, 0], ["Nb", "2e", 0, 0, 0.2464], ["Al", "1b", 0, 0, 0.5], ["B", "4h", "1/3", "2/3", 0.1247], ["B", "4h", "1/3", "2/3", 0.3806]], "relaxed_in": "r²SCAN", "starting_structure": "a calculated one, made by putting other elements into a structure from the Materials Project or the Crystallography Open Database and relaxing it with the learned potential PET-OMat"}, "ground_state": {"method": "r²SCAN", "program": "dft", "energy_above_hull_meV_per_atom": 43, "magnetic_order": "none"}, "notes_on_the_results": {"notes": ["The plasma frequency is 6.26 eV in the ab plane and 4.75 along c, with a root mean square of 5.80. On their own k-mesh, these sums have 0.25 states per eV and atom at the Fermi level.", "The resistivity times λ is 8.87 × 10⁻¹⁶ Ω m² in the ab plane and 17.0 along c, with a harmonic mean of 10.5."]}, "run_times": {"this_property": ["r²SCAN single point with band energies (12 atoms, 507 k-points, bands at 81 k-points): 11 s on 4 vCPUs (AMD EPYC).", "r²SCAN single point with band energies, 6 runs (12 atoms, 507 k-points): from 5 s (bands at 144 k-points) to 10 s (bands at 1,014 k-points) on 16 vCPUs (AMD EPYC), summing to 49 s.", "BoltzTraP2, band interpolation and Boltzmann transport, 4 runs (12 atoms, 6 bands): from 10 s (144 irreducible k-points) to 16 s (1,014 irreducible k-points) on 4 vCPUs (Intel Xeon), summing to 48 s.", "Together these used 17 vCPU-minutes."]}}